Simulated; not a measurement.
{"property": "capture of carriers at a defect's level", "host": "Hf₀.₅Zr₀.₅O₂ in hafnia's polar orthorhombic form, with Hf and Zr in alternate (001) planes", "formula": "HfZrO4", "space_group": "Pc", "defect": "N on a site of O next to Y on a site of Zr", "symbol": "N_O–Y_Zr", "level": "(-1/-2)", "lies_on": "site 4 of O's 4 kinds (2 Hf and 2 Zr at a mean 2.19 Å in the crystal)", "method": "Every value is calculated by DFT, and not measured, in our plane-wave PAW DFT code. Each is under its method's name: the screened hybrid HSE06; DD-r²SCAN, which is r²SCAN with a share of 1/ε∞ = 0.205 of unscreened exact exchange; the middle-range hybrid HISS; or plain r²SCAN, whose gap is too narrow. The cell has 144 sites, on r²SCAN's lattice, with one mean-value k-point and smooth cutoffs centred on 510 eV (HSE06 and HISS) and 540 eV (DD-r²SCAN and r²SCAN). Each charge's start came from a search of many sites, shapes and spins in r²SCAN and HSE06, on an earlier build. HSE06 relaxed those starts. To find two states that a downhill path joins, one charge's structure is then given the other charge and relaxed. Each method relaxed both states at those spins, and followed each along the line through the minima, with closed shells kept unpolarised. Lower electronic states were searched for at both minima's structures, and not at the other points. The points take a looser SCF tolerance than the default, which moved a test's energy by under 0.2 meV. Where the carrier leaves its orbital on the defect, the difference of the two curves is extended as a straight line. Levels have Kumagai and Oba's correction (Phys. Rev. B 89, 195205), and count from that method's own band edges. The ions beyond the cell are added, as a second vibration that a point charge displaces, to the relaxation energies, Huang–Rhys factors, light, barriers and cross-sections. Cross-sections follow Alkauskas, Yan and Van de Walle (Phys. Rev. B 90, 075202), on each method's anharmonic curves. All take HSE06's electron–phonon coupling with the bands within 26 meV of the edge, uncorrected for the cell's charge, and a point charge's Sommerfeld factor at HSE06's harmonic mean mass. That analysis is by our own code. There is no spin–orbit coupling, dispersion term, vibrational entropy or narrowing of the gap by vibrations.", "lab_check": {"result": "This kind missed most of the marks that were set before it was compared with measurements. Only its levels passed. The figures are HSE06's, mostly for Si, Ge and GaN, and no gate oxide or silicon nitride was checked.", "levels": "Passed in HSE06 and DD-r²SCAN, and missed in the other two. 55 of 57 were found, and missed by 0.13 eV on average (10% of the gap), and by up to 0.67. DD-r²SCAN's missed by 0.13, HISS's by 0.18 and r²SCAN's by 0.28. Differences within a host missed by 0.14 eV, which is 90% of their mean size, though those over 0.2 eV had the right sign in 93% of pairs. The only three in oxides (Ga₂O₃ and ZnO) were all about 0.4 eV too shallow (34 to 71% of their depth). HSE06's gaps of GaN and AlN are 8% too narrow, and the other hybrids' 5 to 16% too wide. Oxides' gaps may be further off.", "relaxation_energies": "Missed. 20 were too large by 0.17 eV on average (53% of the measured mean), as an offset and not a factor, and the other hybrids' were larger still. In GaN about 0.07 eV of that comes from how the measured ones are defined. Changes within a host were good to 28%, and those over 0.1 eV had the right sign in 96% of pairs. Ten phonon energies were 37% too low, largely as they leave out the ions beyond the cell.", "light": "Missed. All 16 energies were too low, by 0.45 eV on average (17%; DD-r²SCAN's missed by 12% and HISS's by 11%) and by up to 1.3 in ZnO, though changes over 0.2 eV within a host all had the right sign. Ten widths in GaN were within 11% on average, but their order was unreliable.", "cross_sections": "Missed badly. 30 of 44 got a value. The 16 that release under three times their relaxation energy were off by a median factor of 10, and by up to 10⁵. The other 14 were off by a median factor of about 6,000, and by up to 10¹⁰ or more, nearly all too low, as were all 7 at attractive centres.", "barriers": "Missed. The cross-sections' own had a value for only 11, which missed by 0.02 eV on average, or as much as their size. Of the 16 classical barriers on the curves, 8 were under 0.1 eV, and the rest were 0.12 to 2.3 eV. So a high barrier or a small cross-section here doesn't show that the real capture is slow."}, "known_error": "A random sample, of 69 levels of 25 defects, was repeated in HSE06 in a cell about twice as large, at one k-point. In gaps over 2 eV the levels moved by 0.3% of the gap on average, the relaxation energies by 1.5% of their mean and the barriers by 5% of theirs. In narrower gaps those were 1.3%, 7% and 27%, the last mostly in a few cases. Cross-sections typically moved under twofold, but at worst by over 10⁵ (in Ge). By the later, fuller set of those repeats, about one in nine distances between the minima, and one in seven Huang–Rhys factors, moved by 10% or more. Searching 26 crossings in all coordinates changed their barriers by about 20% of their mean, and lowered 5 by over 0.1 eV. In a small cell, VASP's HSE06 repeated 172 sums of the two relaxation energies to 0.3% of their mean in the wider gaps, and to 0.5% in the narrower. In one more it ended in another electronic state, and was 55% higher. A barrier that rests on an extended curve is rough. Searching 61 defects again, with three times the random moves, found a lower state at 7 of their 183 stable charges (4%).", "definitions": "Q is the mass-weighted distance along the straight line from the higher charge's minimum (x = 0) to the lower's (x = 1). A charge's relaxation energy is its energy at the other's structure above its own minimum. Its phonon energy is from the cell's curvature along Q about that minimum, and its Huang–Rhys factor counts the phonons in its relaxation. A barrier on the curves is the least classical energy at which the two states meet, with the carrier at its band's edge. Tunnelling or a crossing off the line can make a real activation energy far lower, and a repulsive centre's field adds to it. Marcus's is (released − λ)²/4λ, for the mean relaxation energy λ, where the two are within twofold. A capture is inverted if it releases more than the final charge's relaxation energy. Light's energies are vertical ones, between the level and that band's edge. They're given where they lie in the gap and both charges keep the carrier on the defect, and don't show that it glows. A width is at half height, for a Gaussian. It takes one vibration along the line for all those in the cell, and so is narrower than they would give wherever soft and stiff ones both take part. A cross-section is for direct capture by many phonons alone, into one final structure, and is the coefficient over √(3kT/m), with the density-of-states mass. It leaves out capture through excited or hydrogen-like states, other vibrations, Auger capture and light, so a real one can be far larger. The carrier is taken to be in its band, though many oxides trap holes by themselves. A host's atom between the sites, with an empty site beside it, has sometimes just swung aside by about 1 Å, with its bonds whole. A small v is a vacancy.", "notes_with_values_in_HSE06_unless_they_name_another_method": ["In this host HSE06 traps a hole with no defect, about 0.35 eV from its band's edge. So a defect binds one only by as much as its level is deeper than that.", "Some of these results are doubtful; see the notes after them."], "band_gap_eV": {"HSE06": 5.62, "DD-r²SCAN": 6.33, "HISS": 6.49, "r²SCAN": 4.47}, "level_above_valence_band_eV": {"HSE06": 1.7, "DD-r²SCAN": 2.14, "HISS": 2.35, "r²SCAN": 1.04}, "distance_between_the_minima_u½Å": {"HSE06": 3.09, "DD-r²SCAN": 3.08, "HISS": 3.08, "r²SCAN": 2.99}, "longest_move_of_an_atom_Å": {"HSE06": 0.13, "DD-r²SCAN": 0.13, "HISS": 0.12, "r²SCAN": 0.12}, "part_of_each_relaxation_energy_from_ions_beyond_the_cell_eV": 0.29, "states": [{"charge": -1, "net_spin_μB": 1, "structure_in_HSE06": "One Y lies on a 7-fold site of Zr, with 6 O at 2.16 to 2.33 Å and 1 N at 2.37 Å. One N lies on a 4-fold site of O, with 2 Hf at 2.11 to 2.23 Å, 1 Zr at 2.20 Å, 1 Y at 2.37 Å and 4 O at 2.41 to 2.69 Å. Those two atoms are 2.37 Å apart.", "relaxation_energy_eV": {"HSE06": 1.13, "DD-r²SCAN": 1.19, "HISS": 1.28, "r²SCAN": 0.94}, "phonon_energy_meV": {"HSE06": 28, "DD-r²SCAN": 28, "HISS": 29, "r²SCAN": 26}, "Huang_Rhys_factor": {"HSE06": 34.0, "DD-r²SCAN": 35.0, "HISS": 37.0, "r²SCAN": 29.0}}, {"charge": -2, "net_spin_μB": 0, "structure_in_HSE06": "One Y lies on a 7-fold site of Zr, with 6 O at 2.17 to 2.35 Å and 1 N at 2.32 Å. One N lies on a 4-fold site of O, with 1 Zr at 2.05 Å, 2 Hf at 2.05 to 2.12 Å, 1 Y at 2.32 Å and 2 O at 2.55 to 2.58 Å. Those two atoms are 2.32 Å apart.", "relaxation_energy_eV": {"HSE06": 1.27, "DD-r²SCAN": 1.31, "HISS": 1.37, "r²SCAN": 1.16}, "phonon_energy_meV": {"HSE06": 30, "DD-r²SCAN": 31, "HISS": 32, "r²SCAN": 29}, "Huang_Rhys_factor": {"HSE06": 36.0, "DD-r²SCAN": 36.0, "HISS": 37.0, "r²SCAN": 33.0}}], "electron_capture": {"reaction": "N_O–Y_Zr(-1) + e⁻ → N_O–Y_Zr(-2)", "centre": "repulsive", "energy_released_eV": {"HSE06": 3.92, "DD-r²SCAN": 4.19, "HISS": 4.14, "r²SCAN": 3.43}, "Marcus's_barrier_eV": {"HSE06": 1.53, "DD-r²SCAN": 1.73, "HISS": 1.51, "r²SCAN": 1.34}, "emitted_light_eV": {"HSE06": 2.65, "DD-r²SCAN": 2.88, "HISS": 2.78, "r²SCAN": 2.27}, "its_width_at_0_K_eV": {"HSE06": 0.54, "DD-r²SCAN": 0.55, "HISS": 0.56, "r²SCAN": 0.52}, "absorbed_light_that_frees_the_carrier_eV": {"HSE06": 5.05, "DD-r²SCAN": 5.38, "HISS": 5.42, "r²SCAN": 4.37}, "doubts_on_the_cross_section": "In HSE06 the capture releases over three times its relaxation energy, where one vibration gives far too little, and other routes usually take over.", "direct_multiphonon_cross_section_at_300_K_cm²": {"HSE06": "under 1e-24", "DD-r²SCAN": "under 1e-24", "HISS": "under 1e-24", "r²SCAN": "under 1e-24"}, "in_HSE06": {"coupling_eV_per_u½Å": 0.004, "coupling_taken_at": "N_O–Y_Zr(-2)", "Sommerfeld_factor_at_300_K": 0.015}}, "hole_capture": {"reaction": "N_O–Y_Zr(-2) + h⁺ → N_O–Y_Zr(-1)", "centre": "attractive", "energy_released_eV": {"HSE06": 1.7, "DD-r²SCAN": 2.14, "HISS": 2.35, "r²SCAN": 1.04}, "barrier_rests_on_an_extended_curve_in": "HSE06, DD-r²SCAN, HISS and r²SCAN", "barrier_on_the_curves_eV": {"HSE06": 0.09, "r²SCAN": 0.0}, "Marcus's_barrier_eV": {"HSE06": 0.05, "DD-r²SCAN": 0.16, "HISS": 0.2, "r²SCAN": 0.0}, "emitted_light_eV": {"HSE06": 0.57, "DD-r²SCAN": 0.95, "HISS": 1.07, "r²SCAN": 0.1}, "its_width_at_0_K_eV": {"DD-r²SCAN": 0.51, "HISS": 0.53}, "absorbed_light_that_frees_the_carrier_eV": {"HSE06": 2.97, "DD-r²SCAN": 3.45, "HISS": 3.72, "r²SCAN": 2.2}, "doubts_on_the_cross_section": "With the coupling at N_O–Y_Zr(-2) instead, HSE06 gives 1.7e-15 cm². A value over 1.7e-14 cm² passes what s-wave scattering allows at 300 K, so it only shows that the capture is very fast.", "direct_multiphonon_cross_section_at_300_K_cm²": {"HSE06": 3.9e-14, "DD-r²SCAN": 1.4e-15, "HISS": 6e-16, "r²SCAN": 3.3e-13}, "its_range_among_the_hybrids_in_decades": 1.8, "in_HSE06": {"coupling_eV_per_u½Å": 0.024, "coupling_taken_at": "N_O–Y_Zr(-1)", "Sommerfeld_factor_at_300_K": 18.0, "coefficient_at_300_K_cm³_per_s": 2.9e-07, "cross_section_cm²": {"150 K": 4.6e-14, "450 K": 4e-14}, "its_activation_energy_near_300_K_eV": 0.0}}, "agreement_between_methods": {"the_level_lies": {"in the gap's lower half": "HSE06, DD-r²SCAN, HISS and r²SCAN"}, "the_lower_barrier_on_the_curves_is": {"the hole's": "HSE06, DD-r²SCAN, HISS and r²SCAN"}, "the_electron's_capture_is": {"inverted": "HSE06, DD-r²SCAN, HISS and r²SCAN"}, "the_hole's_capture_is": {"inverted": "HSE06, DD-r²SCAN, HISS and r²SCAN"}, "range_of_λ_among_the_hybrids_as_percent_of_its_mean": 9}, "atoms_in_HSE06": {"orbital_that_takes_the_carrier": "By Löwdin's projections at x = 0.5 and one k-point, which can make like atoms differ, it has 57% on N1 (mostly p), 8% on O7 (mostly p) and 6% on Zr1 (mostly d), and 2% on the half of the atoms that is furthest from the defect.", "bonds_and_near_distances_that_change_most_Å_from_-1_to_-2": ["Zr1–N1 2.198 → 2.050", "Hf2–N1 2.226 → 2.122", "O11–Hf1 2.132 → 2.229", "Hf2–O12 2.040 → 2.123", "Hf1–N1 2.110 → 2.050", "Zr1–O10 2.014 → 2.072"], "columns": "atom | place at x = 0, in Å from the defect's middle | move to x = 1, in Å | moments at x = 0 and 1, in μB | Bader charges likewise", "nearest_atoms": ["Y1 | -0.82 0.52 0.67 | 0.07 -0.05 0.00 | 0.03 0.00 | 2.25 2.24", "N1 | 0.82 -0.52 -0.67 | 0.02 -0.08 0.04 | 0.63 0.00 | -1.35 -1.75", "Hf1 | 2.22 0.51 -1.87 | -0.08 -0.08 0.03 | 0.02 0.00 | 2.73 2.71", "O1 | 0.10 2.33 -0.09 | 0.01 -0.02 -0.01 | 0.00 0.00 | -1.38 -1.38", "Zr1 | 1.87 -1.92 0.66 | -0.06 0.06 -0.01 | 0.05 0.00 | 2.70 2.65", "Hf2 | -0.50 -1.91 -1.81 | 0.08 0.07 -0.01 | 0.04 0.00 | 2.75 2.73", "O2 | 0.67 -0.57 1.93 | -0.01 -0.01 0.12 | 0.05 0.00 | -1.39 -1.39", "O3 | -2.66 1.53 -0.13 | 0.03 -0.01 0.00 | 0.00 0.00 | -1.37 -1.37", "O6 | -2.09 -0.93 1.99 | 0.01 -0.01 0.00 | 0.00 0.00 | -1.39 -1.40", "O7 | 0.58 -0.54 -3.07 | 0.00 0.00 -0.13 | 0.10 0.00 | -1.35 -1.39", "O8 | 0.05 -2.92 -0.05 | 0.00 -0.04 -0.03 | 0.00 0.00 | -1.37 -1.36", "O9 | 3.49 -0.88 -0.60 | 0.01 0.02 0.00 | 0.00 0.00 | -1.38 -1.38", "O10 | 2.71 -3.60 -0.07 | 0.00 0.03 -0.03 | 0.00 0.00 | -1.37 -1.38", "O11 | 3.95 1.50 -2.61 | -0.02 -0.01 -0.01 | 0.01 0.00 | -1.38 -1.38", "O12 | -1.37 -3.58 -2.58 | 0.00 0.01 0.00 | 0.01 0.00 | -1.38 -1.39"]}, "curves_in_HSE06": {"columns": "x | Q in u½Å | the cell's energy in eV above its own minimum, of N_O–Y_Zr(-1) | of N_O–Y_Zr(-2). Brackets mark a point that the curve leaves out, as one charge's electrons are changing their state there or before it, and a dash one that wasn't obtained.", "points": ["-1.74 | -5.37 | 2.598 | 6.668", "-1.28 | -3.94 | 1.399 | 4.747", "-0.83 | -2.57 | 0.599 | 3.164", "-0.40 | -1.24 | 0.140 | 1.897", "0.00 | 0.00 | 0.000 | 0.987", "0.25 | 0.77 | 0.054 | 0.563", "0.50 | 1.54 | 0.216 | 0.254", "0.75 | 2.31 | 0.483 | 0.065", "1.00 | 3.09 | 0.848 | 0.000", "1.37 | 4.23 | (1.482) | 0.146", "1.75 | 5.39 | – | 0.609", "2.12 | 6.55 | – | 1.410", "2.51 | 7.74 | – | 2.611"]}, "host_crystal": {"primitive_cell_Å": ["0.0000 5.0511 0.0000", "-0.0077 0.0000 5.0781", "5.2654 0.0000 -0.0080"], "supercell_matrix": [[-2, 1, -1], [1, -2, -1], [-1, -2, 1]], "nearest_image_Å": 12.5, "means_over_directions_in_r²SCAN": {"optical_permittivity": 4.88, "static_permittivity": 23.6, "mean_longitudinal_optical_phonon_meV": 83}, "masses_of_one_band_and_valley_in_HSE06": {"electron": {"density_of_states": 1.8, "harmonic_mean": 1.8}, "hole": {"density_of_states": 2.5, "harmonic_mean": 1.7}}}, "notes_on_the_results": {"notes_with_values_in_HSE06_unless_they_name_another_method": ["This N_O–Y_Zr(-1) lies 0.34 eV above the lowest that was found at that charge, which lies on site 2 of O's 4 kinds (2 Hf and 1 Zr at a mean 2.11 Å in the crystal). The level between the two charges' lowest states, which needs a change of site, is at 2.04 eV from the valence band's edge.", "N_O–Y_Zr(-1) is never the lowest charge (a negative U), by at least 0.11 eV: 0 and -2 are equal at 2.15 eV from the valence band's edge, though their lowest states and its own aren't all on one kind of site.", "In the search for starts this pair at -1 and -2 lay above its separated parts at every Fermi level, so there it isn't bound, and would last only while they can't move."]}, "run_times": ["HSE06 relaxation and search for lower electronic states in our DFT code, 4 runs (144 atoms): 32 to 55 s each on one H100.", "HSE06 in our DFT code: both charges' relaxations, the points of both curves, and the searches for lower electronic states (144 atoms): 230 s on one H100.", "HSE06 relaxation of the perfect supercell, and band edges in the primitive cell, in our DFT code (144 atoms): 24 s on one H200.", "HSE06 electron–phonon couplings with the band edges in our DFT code (144 atoms): 163 s on one H100.", "DD-r²SCAN in our DFT code: both charges' relaxations, the points of both curves, and the searches for lower electronic states (144 atoms): 283 s on one H100.", "DD-r²SCAN relaxation of the perfect supercell, and band edges in the primitive cell, in our DFT code (144 atoms): 24 s on one H200.", "HISS in our DFT code: both charges' relaxations, the points of both curves, and the searches for lower electronic states (144 atoms): 301 s on one H100.", "HISS relaxation of the perfect supercell, and band edges in the primitive cell, in our DFT code (144 atoms): 34 s on one H200.", "r²SCAN in our DFT code: both charges' relaxations, the points of both curves, and the searches for lower electronic states (144 atoms): 819 s on 32 vCPUs (Intel Xeon 6975P-C).", "r²SCAN relaxation of the perfect supercell, and band edges in the primitive cell, in our DFT code (144 atoms): 17 s on 32 vCPUs (AMD EPYC)."]}